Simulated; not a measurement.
{"formula": "Y3Mg3CuZn2", "space_group": "P-62m", "property": "plasma frequency and Fermi velocity", "method": {"name": "r²SCAN", "program": "The DFT code and BoltzTraP2 26.3.1", "known_error": "In our tests on 28 metals, its plasma frequencies missed the measured ones by 13% in the median and were mostly too high, most of all in the magnets Fe and FeSn, at 1.7 and 2.6 times the measured."}, "notes": ["BoltzTraP2 interpolated the bands from 240 irreducible k-points. The sums over the Fermi surface are at 300 K, without spin–orbit coupling. The plasma frequency is Drude's, unscreened. All electrons are taken to have one mean free path λ, which isn't calculated. Correlations that make electrons heavier are left out."], "values": {"plasma_frequency_eV": 3.6, "rms_fermi_velocity_1e5_m_per_s": 3.78, "resistivity_times_mean_free_path_1e-16_ohm_m2": 15.1, "lowest_plasma_frequency_eV": 2.85, "highest_plasma_frequency_eV": 4.76, "resistivity_times_mean_free_path_along_best_axis_1e-16_ohm_m2": 8.79, "resistivity_times_mean_free_path_along_worst_axis_1e-16_ohm_m2": 23.6}, "structure": {"cell": {"a": 7.48, "c": 4.128}, "sites": [["Y", "3f", 0.4089, 0, 0], ["Mg", "3g", 0.7599, 0, 0.5], ["Cu", "1a", 0, 0, 0], ["Zn", "2d", "1/3", "2/3", 0.5]], "relaxed_in": "r²SCAN", "starting_structure": "a calculated one from the Open Quantum Materials Database"}, "ground_state": {"method": "r²SCAN", "program": "dft", "energy_above_hull_meV_per_atom": 0, "magnetic_order": "none"}, "notes_on_the_results": {"notes": ["The plasma frequency is 2.85 eV in the ab plane and 4.76 along c, with a root mean square of 3.60. On their own k-mesh, these sums have 0.77 states per eV and atom at the Fermi level.", "The resistivity times λ is 23.6 × 10⁻¹⁶ Ω m² in the ab plane and 8.79 along c, with a harmonic mean of 15.1."]}, "run_times": {"this_property": ["r²SCAN single point with band energies (9 atoms, 270 k-points, bands at 48 k-points): 25 s on 4 vCPUs (AMD EPYC).", "r²SCAN single point with band energies, 4 runs (9 atoms, 270 k-points): from 15 s (bands at 108 k-points) to 21 s (bands at 320 k-points) on 16 vCPUs (AMD EPYC), summing to 70 s.", "BoltzTraP2, band interpolation and Boltzmann transport, 3 runs (9 atoms, 6 bands): from 4 s (48 irreducible k-points) to 7 s (240 irreducible k-points) on 4 vCPUs (Intel Xeon), summing to 17 s.", "Together these used 21 vCPU-minutes."]}}